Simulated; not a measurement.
{"formula": "C3H10Cl5Hg2N", "space_group": "P-1", "property": "relaxed structure and formation energy", "method": {"name": "r²SCAN+rVV10", "program": "dft", "known_error": "On molecular and organic crystals with hydrogen in our tests, none with a Hubbard U, it put 14 formation energies 0.1 eV per atom below their measured enthalpies, and made volumes 5% too small, on average. Its competing phases and elements may have used any of our builds. Put on one zero, their energies agreed within 0.13 meV per atom in nine of ten, but about one magnetic run in fifty ended in another state."}, "notes": ["The values with spin–orbit coupling rest on a further run, with no atom moved. All the others leave it out.", "The hull is built from a list of measured and predicted phases of these elements, in the same method. Most of those were relaxed by a learned potential and then loosely by DFT, which in a few left the potential's cell as it was.", "The formation energy leaves out zero-point energy, which matters with so much hydrogen, and in our tests those of compounds rich in N–H bonds lay 0.06 to 0.19 eV per atom below their measured enthalpies.", "The cohesive energy is relative to free atoms, and not to free molecules.", "An organic compound can lie far above the hull and still keep, since its bonds change only over high barriers.", "The groups are judged by their atoms' distances, and leave out bonds to metals.", "A label such as H1 counts that element's sites, in the structure's order.", "Our list of phases has no other structure of this formula, so none was compared.", "In a crystal of molecules, the gap in r²SCAN+rVV10 was typically 35 to 45% narrower than by G₀W₀ in our tests."], "values": {"formation_energy_eV_per_atom": -0.473, "energy_above_hull_meV_per_atom": 62, "cohesive_energy_eV_per_atom": 3.3, "band_gap_eV": 3.25, "gap_is_direct": false, "least_direct_gap_eV": 3.33, "density_g_per_cm3": 3.48, "volume_Å3_per_atom": 14.5, "magnetic_order": "none", "formation_energy_with_spin_orbit_eV_per_atom": -0.472, "band_gap_with_spin_orbit_eV": 3.22, "least_direct_gap_with_spin_orbit_eV": 3.31, "covalent_groups_of_non_metals_per_formula_unit": {"C3H10N": 1}, "dimensions_of_bonding": 0, "is_polar": false, "nearest_neighbours_Å": {"N–H": 1.03, "H–C": 1.09, "Hg–Cl": 2.34}, "neighbours": {"N": "1 H at 1.03 Å and 3 C at 1.49 Å", "H1": "1 N at 1.03 Å, facing 1 Cl at 2.39 Å (N–H···Cl 137°)", "H2, H3, H4, H5, H6, H7, H8, H9 and H10": "1 C at 1.09 Å", "Hg1": "5 Cl (3 at 2.36 to 2.59 and 2 at 3.04 to 3.06 Å)", "Hg2": "6 Cl (2 at 2.34 to 2.35 and 4 at 2.91 to 3.15 Å, the nearest two 169° apart)", "C1, C2 and C3": "3 H at 1.09 Å and 1 N at 1.49 Å", "Cl1": "3 Hg (1 at 2.44, 1 at 3.03 and 1 at 3.12 Å)", "Cl2 and Cl5": "1 Hg at 2.34 to 2.36 Å", "Cl3": "4 Hg (1 at 2.59 and 3 at 2.91 to 3.06 Å)", "Cl4": "2 Hg at 2.35 and 3.15 Å (95° apart)"}, "lowest_mixture_of_other_formulas": [{"formula": "CH4", "space_group": "I-43m", "share_of_atoms": 0.357, "formation_energy_eV_per_atom": -0.258, "structure_is_from": "the Materials Project"}, {"formula": "HgCl2", "space_group": "Pnma", "share_of_atoms": 0.286, "formation_energy_eV_per_atom": -0.845, "structure_is_from": "the Materials Project"}, {"formula": "NH4Cl", "space_group": "P-43m", "share_of_atoms": 0.286, "formation_energy_eV_per_atom": -0.706, "structure_is_from": "the Materials Project"}, {"formula": "C", "share_of_atoms": 0.071}], "energy_above_that_mixture_meV_per_atom": 62}, "structure": {"cell": {"a": 6.063, "b": 9.892, "c": 10.626, "alpha": 94.87, "beta": 103.86, "gamma": 97.5}, "sites": [["N", "2i", 0.0671, 0.3495, 0.2172], ["H", "2i", 0.0467, 0.72, 0.7537], ["H", "2i", 0.0741, 0.7178, 0.9827], ["H", "2i", 0.0559, 0.4836, 0.7], ["H", "2i", 0.0808, 0.5528, 0.1728], ["H", "2i", 0.1422, 0.1901, 0.0977], ["H", "2i", 0.2011, 0.5458, 0.8663], ["H", "2i", 0.2218, 0.3593, 0.0604], ["H", "2i", 0.2629, 0.4058, 0.4113], ["H", "2i", 0.3531, 0.2713, 0.3222], ["H", "2i", 0.4107, 0.4444, 0.2888], ["Hg", "2i", 0.1834, 0.8658, 0.4252], ["Hg", "2i", 0.4298, 0.1064, 0.8417], ["C", "2i", 0.0355, 0.522, 0.7948], ["C", "2i", 0.0906, 0.2907, 0.0884], ["C", "2i", 0.2905, 0.3692, 0.3178], ["Cl", "2i", 0.0888, 0.9272, 0.2029], ["Cl", "2i", 0.1735, 0.6662, 0.5326], ["Cl", "2i", 0.3063, 0.1065, 0.5601], ["Cl", "2i", 0.4012, 0.8686, 0.8521], ["Cl", "2i", 0.4976, 0.3468, 0.871]], "relaxed_in": "r²SCAN+rVV10", "before_relaxation": {"source": "a calculated one from the Materials Project", "space_group": "P-1", "cell": {"a": 6.386, "b": 10.253, "c": 11.111, "alpha": 94.24, "beta": 104.63, "gamma": 98.7}, "sites": [["N", "2i", 0.0695, 0.3481, 0.2237], ["H", "2i", 0.0441, 0.7206, 0.7512], ["H", "2i", 0.0519, 0.7283, 0.9683], ["H", "2i", 0.0599, 0.4925, 0.7068], ["H", "2i", 0.0851, 0.5457, 0.1778], ["H", "2i", 0.1611, 0.1944, 0.1207], ["H", "2i", 0.1849, 0.5553, 0.8689], ["H", "2i", 0.228, 0.3578, 0.0775], ["H", "2i", 0.238, 0.4043, 0.4148], ["H", "2i", 0.3425, 0.2797, 0.3365], ["H", "2i", 0.395, 0.4496, 0.3059], ["Hg", "2i", 0.1874, 0.8719, 0.4309], ["Hg", "2i", 0.4198, 0.1087, 0.8355], ["C", "2i", 0.0303, 0.5293, 0.7949], ["C", "2i", 0.1041, 0.2887, 0.1046], ["C", "2i", 0.2769, 0.3722, 0.3281], ["Cl", "2i", 0.0925, 0.9136, 0.2088], ["Cl", "2i", 0.1725, 0.6705, 0.5288], ["Cl", "2i", 0.306, 0.1027, 0.5599], ["Cl", "2i", 0.3902, 0.8775, 0.8475], ["Cl", "2i", 0.4944, 0.3428, 0.873]]}}, "notes_on_the_results": {"notes": ["DFT reaches this structure both by itself and after a learned potential has taken the relaxation's first steps. No distortion of lower symmetry was looked for, except any that an order of spins or orbitals brings, so the crystal may be unstable against one.", "Through its 5 Cl, Hg1 shares edges with 4 Hg, and corners with 3 Hg (Hg–Cl–Hg 115 to 169°). Through its 6 Cl, Hg2 shares edges with 3 Hg, and corners with 3 Hg (Hg–Cl–Hg 115 to 160°). That count leaves out N and C.", "The strongest bonds, judged by their lengths, form separate C₃H₁₀N and Hg₂Cl₅ groups, and the shortest contact between those is H–Cl at 2.39 Å. Between atoms other than H it is Hg–Cl at 3.04 Å.", "The formation energy is relative to N₂ molecules, H₂ molecules, solid Hg, graphite and Cl₂ molecules.", "The relaxed crystal is itself among the listed phases, one from the Materials Project, and the Materials Project or the COD lists a sample in its space group.", "No moments survive from a start with parallel spins.", "The band gap is indirect, from the zone-boundary point k = (−0.5, 0.5, 0.5) to Γ. The least direct gap lies at Γ. Here k is in the reciprocal axes of the conventional cell."]}, "run_times": {"relaxation_and_ground_state": ["The learned potential PET-MAD, first guess at the structure, which DFT may not use (42 atoms): 33 s on 4 vCPUs (AMD EPYC).", "r²SCAN+rVV10 single point, 3 runs (42 atoms): from 10 s (12 k-points) to 29 s (16 k-points, spin-polarised) on 16 vCPUs (Intel Xeon), summing to 66 s.", "r²SCAN+rVV10 relaxation, 4 runs (42 atoms): from 17 s (12 k-points, 5 steps) to 51 s (72 k-points, 2 steps) on 16 vCPUs (Intel Xeon), summing to 2.8 min.", "r²SCAN+rVV10 single point with band energies, 2 runs (42 atoms, 20 k-points): 17 s (bands at 22 k-points) and 55 s (bands at 75 k-points) on 16 vCPUs (Intel Xeon).", "r²SCAN+rVV10+SOC single point with band energies (42 atoms, 12 k-points, bands at 13 k-points): 37 s on 16 vCPUs (Intel Xeon).", "Together these used 93 vCPU-minutes."]}}